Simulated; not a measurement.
{"title": "On LaCl₃(10-10), one La atom takes 1 SMe₂", "sort": "ligand addition", "process": "A model of a step in thermal atomic layer etching. Materials and reagents are varied systematically, so this pair needn't be a known or workable etch.", "surface": "LaCl₃(10-10). The reacting atom is one of the top La atoms, chosen for its low coordination. It starts with 8 Cl as neighbours, of which no Cl is terminal.", "notation": "Each energy is that of its equation's right side less the left, so it's negative where energy is released. What isn't in square brackets is a gas. SMe₂ is dimethyl sulfide.", "series": [{"series": "On chlorides, heavier halides and chlorinated surfaces, a metal atom takes 1 SMe₂", "what_changes": "the surface", "here": "LaCl₃(10-10)"}, {"series": "On LaCl₃(10-10), one La atom takes 1 of a neutral base", "what_changes": "the ligand", "here": "SMe₂"}, {"series": "On LaCl₃(10-10), one La atom takes one SMe₂ after another", "what_changes": "their number", "here": 1}], "method": {"slab": "The slab was cut from the crystal, at r²SCAN+rVV10's lattice, as a stoichiometric and nonpolar one whose ending the learned potential PET-MAD chose. Both its sides were relaxed in r²SCAN+rVV10 before its lowest atoms were held. For this record DFT relaxed all but the 24 held atoms of the slab's 96 (La₂₄Cl₇₂), in a periodic cell of 14.92 by 15.09 Å at 60° (1.96 nm²) that is 32.5 Å high.", "dft": "Plane-wave PAW DFT in our DFT code, with a cutoff of 570 eV (around which the plane waves fade out), the Γ point alone, Gaussian smearing of 0.02 eV and a dipole correction. Each gas is one molecule in a box, at the same cutoff. Structures were converged on r²SCAN+rVV10's own forces, to 0.03 eV/Å unless a doubt says otherwise, by our optimiser, in which a learned potential only chooses the next point. Each energy is then a single point with a search for lower electronic states, magnetic ones included. The values in HSE06-D3(BJ), rev-vdW-DF2, RPBE and ωB97M-V are such single points on r²SCAN+rVV10's structures, and not those methods' own minima or saddles. RPBE has no dispersion term, so can put a state that dispersion binds, as it does a large adsorbed molecule, far too high.", "search": "Each changed surface was searched with the potential PET-MAD-S 1.6, learned from r²SCAN without spin, with D3(BJ) added, in 144 to 480 relaxations from random starts, short hot dynamics, ligands placed anew and hops of anions. Only forms in which every ligand is whole and bonded to the reacting atom, and no other metal atom has moved by over 1.6 Å, were counted. Those counts include a deeper search, from new starts and with more moves of anions, for the surface without its La atom and 3 Cl. The vacancy was also searched without the limit on moves, which gained 0.1 eV at most. Molecules' shapes and spins were searched with the learned potential OrbMol-v2. DFT relaxed the lowest one or few of each, and its own lowest is given. A lower form may exist.", "crystal": "The bulk crystal is LaCl₃ in the space group P6_3/m, relaxed in r²SCAN+rVV10, with a 4×4×5 mesh of k-points."}, "known_errors": ["This sort of step hasn't been checked against measurements on surfaces.", "A search with twice the effort and another seed led DFT to a form of one of the changed surfaces over 0.1 eV lower in 11 of 46 repeated cases (by up to 1.33 eV). Those repeats were made without any deeper search. On halides, slabs with 1.5 to 2.1 times the atoms changed 12 cases' energies by 0.076 eV on average (2.1% of their mean size), and by at most 0.22. VASP, on the same structures and where it found the same total moments, changed 26 cases' energies by 0.035 eV on average (1.3% of their mean size), and by at most 0.18. A finer k-mesh changed 24 cases' energies by 0.007 eV on average (0.2% of their mean size), and by at most 0.08.", "With two or more ligands on the atom, one search alone can miss a far lower form. ", "Molecules and crystals passed our check of the changes between like cases, against measured or tabulated enthalpies, which include the vibrations that these energies lack. r²SCAN+rVV10's mean errors, with their shares of the enthalpies' mean size, were 0.17 eV (5%) for 19 sublimations of halides, 0.10 eV (9%) for 13 gaseous dimers and adducts, 0.31 eV (33%) for 9 gas reactions that each exchange two to four F for Cl (half of it from InF₃ alone) and 0.33 eV (35%) for 4 reactions that form gaseous acetylacetonates. In the first two groups its values mostly lie above the enthalpies. On r²SCAN+rVV10's structures the four shares were 4, 8, 50 and 52% in HSE06-D3(BJ); 11, 10, 39 and 46% in rev-vdW-DF2; 43, 42, 41 and 53% in RPBE; 4, 5, 35 and 24% in ωB97M-V.", "Energies are electronic ones, extrapolated to no smearing, with no zero-point, thermal or entropy terms and no spin–orbit coupling. They hold for this slab and coverage, and the slab's size wasn't varied for this case.", "These are differences between minima. No barrier was calculated, nor any decomposition of the ligands, and each gas is the one written molecule, though some would condense or form larger ones."], "values": [{"quantity": "energy to take up the last ligand", "definition": "[the starting surface] + SMe₂ → [the surface with 1 SMe₂ on its La atom]", "eV": {"r²SCAN+rVV10": -1.02, "HSE06-D3(BJ)": -1.09, "rev-vdW-DF2": -0.95, "RPBE": -0.24, "ωB97M-V": -1.07}, "agreement": "The 4 methods with dispersion agree on the sign, and span 0.14 eV, or 14% of r²SCAN+rVV10's value. RPBE, without dispersion, has the same sign as r²SCAN+rVV10."}, {"quantity": "energy for the atom to leave with its ligands", "definition": "[the surface with 1 SMe₂ on its La atom] → [the surface without its La atom and 3 Cl] + LaCl₃(SMe₂)", "eV": {"r²SCAN+rVV10": 4.84, "HSE06-D3(BJ)": 5.07, "rev-vdW-DF2": 4.4, "RPBE": 1.76, "ωB97M-V": 5.4}, "agreement": "The 4 methods with dispersion agree on the sign, and span 1.00 eV, or 21% of r²SCAN+rVV10's value. RPBE, without dispersion, has the same sign as r²SCAN+rVV10."}, {"quantity": "energy for the atom to leave as its plain halide", "definition": "[the starting surface] → [the surface without its La atom and 3 Cl] + LaCl₃", "eV": {"r²SCAN+rVV10": 4.93, "HSE06-D3(BJ)": 5.1, "rev-vdW-DF2": 4.51, "RPBE": 2.21, "ωB97M-V": 5.44}, "agreement": "The 4 methods with dispersion agree on the sign, and span 0.93 eV, or 19% of r²SCAN+rVV10's value. RPBE, without dispersion, has the same sign as r²SCAN+rVV10."}, {"quantity": "energy of the whole removal from this site", "definition": "[the starting surface] + SMe₂ → [the surface without its La atom and 3 Cl] + LaCl₃(SMe₂)", "eV": {"r²SCAN+rVV10": 3.82, "HSE06-D3(BJ)": 3.98, "rev-vdW-DF2": 3.46, "RPBE": 1.52, "ωB97M-V": 4.34}, "agreement": "The 4 methods with dispersion agree on the sign, and span 0.88 eV, or 23% of r²SCAN+rVV10's value. RPBE, without dispersion, has the same sign as r²SCAN+rVV10."}, {"quantity": "energy of the whole removal from the bulk crystal", "definition": "[one La atom's share of the bulk crystal] + SMe₂ → LaCl₃(SMe₂)", "eV": {"r²SCAN+rVV10": 2.38, "HSE06-D3(BJ)": 2.53, "rev-vdW-DF2": 2.14, "RPBE": 0.81, "ωB97M-V": 2.7}, "agreement": "The 4 methods with dispersion agree on the sign, and span 0.56 eV, or 24% of r²SCAN+rVV10's value. RPBE, without dispersion, has the same sign as r²SCAN+rVV10."}], "states": {"about": "All of these are r²SCAN+rVV10's, unless a key names another method. An atom's number is its place in the cell, and a bonded neighbour is any atom within about 1.3 times the sum of the covalent radii. A slab's gap and edges are those of the whole thin slab at its k-points, surface states and underside included, so they aren't the material's own. Where a molecule has no bound empty level, its LUMO is a state of its box. The dipole is the whole cell's, and is positive where its positive end is on top. Numbers differ from state to state. Positions are those of the reacting atom, its ligands and their bonded neighbours, or of the atoms around a vacancy, with the vacuum along +z.", "each": [{"state": "the starting surface", "formula": "La₂₄Cl₇₂", "bonded_neighbours_Å": {"La22": "8 Cl at 2.87 to 3.00"}, "bonds_that_tie_it_to_the_surface_Å": {"La22": [2.87, 2.87, 2.89, 2.93, 2.95, 2.95, 3.0, 3.0]}, "bader_charges_e": {"La22": 2.14}, "gap_eV": {"r²SCAN+rVV10": 4.34, "HSE06-D3(BJ)": 5.71}, "band_edges_from_the_vacuum_eV": {"r²SCAN+rVV10": {"highest_filled": -8.01, "lowest_empty": -3.68}, "HSE06-D3(BJ)": {"highest_filled": -8.57, "lowest_empty": -2.87}}, "dipole_e_Å": -0.01, "positions_Å": "La22 11.19 1.09 16.20; Cl56 10.42 -1.09 14.37; Cl57 13.23 -1.09 16.48; Cl65 12.98 1.09 13.88; Cl75 10.42 3.28 14.37; Cl76 13.23 3.28 16.48; Cl77 8.31 1.09 15.90; Cl85 10.32 -1.09 17.85; Cl89 10.31 3.28 17.85"}, {"state": "the surface with 1 SMe₂ on its La atom", "formula": "La₂₄C₂H₆SCl₇₂", "other_starts_relaxed_by_dft_lie_higher_by_eV": [0.0, 0.06], "bonded_neighbours_Å": {"La22": "8 Cl at 2.92 to 3.04, S97 3.09"}, "bonds_that_tie_it_to_the_surface_Å": {"La22": [2.92, 2.92, 2.94, 2.99, 3.01, 3.01, 3.04, 3.04]}, "ligands'_bonds_to_metal_atoms_Å": ["SMe₂: S97–La22 3.09"], "rise_from_its_starting_place_Å": 0.18, "bader_charges_e": {"La22": 2.12, "S97": -0.05, "sum over the ligands": 0.09}, "gap_eV": {"r²SCAN+rVV10": 3.3, "HSE06-D3(BJ)": 4.67}, "band_edges_from_the_vacuum_eV": {"r²SCAN+rVV10": {"highest_filled": -6.6, "lowest_empty": -3.29}, "HSE06-D3(BJ)": {"highest_filled": -7.16, "lowest_empty": -2.49}}, "dipole_e_Å": 0.4, "positions_Å": "La22 11.24 1.09 16.39; Cl56 10.42 -1.08 14.43; Cl57 13.22 -1.17 16.44; Cl65 12.97 1.09 13.95; Cl75 10.42 3.26 14.43; Cl76 13.22 3.36 16.45; Cl77 8.33 1.09 15.96; Cl85 10.31 -1.23 17.90; Cl89 10.31 3.41 17.90; S97 12.38 1.09 19.25; C98 13.51 -0.27 19.61; C99 13.47 2.48 19.63; H100 12.96 -1.19 19.43; H101 14.39 -0.22 18.98; H102 13.79 -0.21 20.66; H103 12.90 3.39 19.45; H104 13.75 2.42 20.68; H105 14.36 2.47 19.00"}, {"state": "SMe₂", "formula": "C₂H₆S", "bader_charges_e": {"S1": 0.01}}, {"state": "the surface without its La atom and 3 Cl", "formula": "La₂₃Cl₆₉", "other_starts_relaxed_by_dft_lie_higher_by_eV": [0.01, 0.19, 0.56], "bonded_neighbours_Å": {"Cl55": "La13 2.77, La14 2.88", "Cl73": "La21 2.77, La20 2.88", "Cl63": "La17 2.80, La16 2.80", "Cl85": "La20 2.76, La16 2.98", "Cl81": "La14 2.76, La17 2.98", "La14": "Cl81 2.76, Cl54 2.85, Cl55 2.88, Cl59 2.89, Cl82 2.90, Cl56 2.90, Cl76 2.94", "La20": "Cl85 2.76, Cl61 2.85, Cl73 2.88, Cl84 2.89, Cl68 2.89, Cl70 2.90, Cl69 2.93", "La16": "9 Cl at 2.80 to 3.09"}, "gap_eV": {"r²SCAN+rVV10": 4.16, "HSE06-D3(BJ)": 5.48}, "dipole_e_Å": 0.16, "positions_Å": "La14 18.58 9.74 15.98; La16 22.20 16.32 14.21; La20 18.58 18.67 15.98; Cl55 17.50 12.23 15.02; Cl63 20.38 14.20 14.05; Cl73 17.50 16.18 15.02; Cl81 20.50 11.62 16.61; Cl85 20.50 16.79 16.61"}, {"state": "LaCl₃(SMe₂)", "formula": "LaC₂H₆SCl₃", "bonded_neighbours_Å": {"La1": "Cl3 2.61, Cl2 2.61, Cl4 2.62, S5 2.95"}, "bader_charges_e": {"La1": 2.03, "Cl2": -0.71, "Cl3": -0.71, "Cl4": -0.72, "S5": -0.05}, "homo_lumo_gap_eV": {"r²SCAN+rVV10": 4.75, "HSE06-D3(BJ)": 5.93}, "positions_Å": "La1 8.03 7.97 8.21; Cl2 6.24 8.36 10.06; Cl3 9.86 6.10 8.29; Cl4 8.34 9.86 6.43; S5 9.82 9.53 9.96; C6 11.23 9.85 8.88; C7 9.01 11.14 9.96; H8 11.74 8.90 8.74; H9 10.89 10.24 7.92; H10 11.90 10.56 9.36; H11 8.07 11.02 10.50; H12 9.64 11.87 10.46; H13 8.80 11.46 8.93"}, {"state": "LaCl₃", "formula": "LaCl₃", "bonded_neighbours_Å": {"La1": "Cl3 2.58, Cl4 2.58, Cl2 2.58"}, "bader_charges_e": {"La1": 2.07, "Cl4": -0.69}}]}, "run_times": ["r²SCAN+rVV10 relaxation in our DFT code, with the learned potential PET-MAD choosing the steps, 12 runs (92 to 105 atoms): 38 to 290 s each on 16 vCPUs (AMD EPYC, Intel Xeon).", "r²SCAN+rVV10 single point in our DFT code, with a search for lower electronic states, 12 runs (92 to 105 atoms): 76 to 189 s each on 16 vCPUs (AMD EPYC, Intel Xeon).", "search for low forms with the learned potential PET-MAD and D3(BJ), 5 runs (92 to 105 atoms): 737 to 2,035 s each on 16 vCPUs (AMD EPYC, Intel Xeon).", "search for low forms with the learned potential PET-MAD and D3(BJ) (96 atoms): 1,406 s on 32 vCPUs (AMD EPYC).", "rev-vdW-DF2 single point in our DFT code, with a search for lower electronic states, 4 runs (92 to 105 atoms): 58 to 144 s each on 16 vCPUs (AMD EPYC, Intel Xeon).", "RPBE single point in our DFT code, with a search for lower electronic states, 4 runs (92 to 105 atoms): 40 to 123 s each on 16 vCPUs (AMD EPYC, Intel Xeon).", "HSE06-D3(BJ) single point in our DFT code, with a search for lower electronic states, 3 runs (92 to 96 atoms): 18 to 22 s each on one H200.", "ωB97M-V single point in our DFT code, with a search for lower electronic states, 2 runs (96 to 105 atoms): 46 to 57 s each on one H100.", "HSE06-D3(BJ) single point in our DFT code, with a search for lower electronic states (105 atoms): 20 s on one H100.", "search for a molecule's low forms with the learned potential OrbMol-v2, 3 runs (4 to 13 atoms): 12 to 19 s each on 8 vCPUs (AMD EPYC, Intel Xeon).", "r²SCAN+rVV10 relaxation of a molecule in our DFT code, with the learned potential OrbMol-v2 choosing the steps, 3 runs (4 to 13 atoms): 17 to 40 s each on 16 vCPUs (AMD EPYC).", "r²SCAN+rVV10 single point of a molecule in our DFT code, with a search for lower electronic states, 2 runs (4 to 9 atoms): 38 to 41 s each on 8 vCPUs (AMD EPYC).", "rev-vdW-DF2 single point of a molecule in our DFT code, with a search for lower electronic states, 3 runs (4 to 13 atoms): 22 to 75 s each on 8 vCPUs (AMD EPYC, Intel Xeon).", "RPBE single point of a molecule in our DFT code, with a search for lower electronic states, 3 runs (4 to 13 atoms): 12 to 37 s each on 8 vCPUs (AMD EPYC, AMD EPYC 9755).", "HSE06-D3(BJ) single point of a molecule in our DFT code, with a search for lower electronic states, 2 runs (4 to 9 atoms): 29 to 31 s each on 8 vCPUs (AMD EPYC).", "ωB97M-V single point of a molecule in our DFT code, with a search for lower electronic states, 2 runs (4 to 9 atoms): 78 to 81 s each on 8 vCPUs (AMD EPYC).", "ωB97M-V single point in our DFT code, with a search for lower electronic states, 2 runs (92 atoms): 45 to 48 s each on one H200.", "a run of our DFT code that needed more memory (13 atoms): 114 s on 8 vCPUs (Intel Xeon).", "r²SCAN+rVV10 single point of a molecule in our DFT code, with a search for lower electronic states (13 atoms): 52 s on 16 vCPUs (Intel Xeon).", "HSE06-D3(BJ) single point of a molecule in our DFT code, with a search for lower electronic states (13 atoms): 12 s on one H100.", "ωB97M-V single point of a molecule in our DFT code, with a search for lower electronic states (13 atoms): 23 s on one H100.", "r²SCAN+rVV10 single point of the bulk crystal in our DFT code, with a search for lower electronic states (8 atoms): 7 s on 16 vCPUs (AMD EPYC).", "rev-vdW-DF2 single point of the bulk crystal in our DFT code, with a search for lower electronic states (8 atoms): 5 s on 16 vCPUs (AMD EPYC).", "RPBE single point of the bulk crystal in our DFT code, with a search for lower electronic states (8 atoms): 5 s on 16 vCPUs (AMD EPYC).", "HSE06-D3(BJ) single point of the bulk crystal in our DFT code, with a search for lower electronic states (8 atoms): 97 s on 16 vCPUs (AMD EPYC).", "ωB97M-V single point of the bulk crystal in our DFT code, with a search for lower electronic states (8 atoms): 18 s on one H200."]}